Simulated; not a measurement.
{"formula": "C12H24Br2N6S3Zn", "space_group": "R3", "property": "Bader charges", "method": {"name": "r²SCAN+rVV10, with Bader's analysis of the density", "program": "our DFT code", "known_error": "In our tests on over 100 crystals, our DFT code's and VASP's mean charges of an element differed by 0.01 e in the median, and by about 0.3 e at most, in perchlorates, where our DFT code's match a calculation with all the electrons."}, "notes": ["Sites are numbered by element in the order of the structure's list, and are given only where an element's atoms differ by 0.05 e or more.", "A Bader charge is not an oxidation state: in a salt it's usually smaller, and in an alloy it also counts how the atoms share the space.", "Our own script averages the atoms' charges, and gives any maximum of the density on a bond between two like atoms of a non-metal or metalloid to those atoms.", "The remaining notes are on the crystal's structure and ground state.", "In a crystal of molecules, the gap in r²SCAN+rVV10 was typically 35 to 45% narrower than by G₀W₀ in our tests."], "structure": {"cell": {"a": 11.259, "c": 14.097}, "sites": [["N", "9b", 0.0111, 0.7615, 0], ["N", "9b", 0.1045, 0.7318, 0.4121], ["H", "9b", -0.0166, 0.3768, 0.8133], ["H", "9b", 0.0563, 0.6047, 0.1068], ["H", "9b", 0.0541, 0.4628, 0.6448], ["H", "9b", 0.0864, 0.203, 0.2615], ["H", "9b", 0.1673, 0.6895, 0.6236], ["H", "9b", 0.1766, 0.6868, 0.8389], ["H", "9b", 0.1974, 0.752, 0.4366], ["H", "9b", 0.2021, 0.7747, 0.0139], ["Zn", "3a", 0, 0, 0.6179], ["C", "9b", 0.0164, 0.5123, 0.6935], ["C", "9b", 0.0336, 0.6228, 0.3573], ["C", "9b", 0.0394, 0.4846, 0.7939], ["C", "9b", 0.088, 0.8735, 0.1901], ["S", "9b", 0.0904, 0.2322, 0.6478], ["Br", "3a", 0, 0, 0.4414], ["Br", "3a", 0, 0, 0.8695]], "relaxed_in": "r²SCAN+rVV10", "starting_structure": "a measured one from the Crystallography Open Database"}, "values": {"mean_charges_e": {"N": -1.3, "H": 0.22, "Zn": 0.97, "C": 0.31, "S": -0.23, "Br": -0.7}, "charges_of_unlike_sites_e": {"H1": 0.06, "H2": 0.47, "H3": 0.08, "H4": 0.05, "H5": 0.47, "H6": 0.06, "H7": 0.48, "H8": 0.07, "C1": 0.35, "C2": 1.07, "C3": -0.09, "C4": -0.07, "Br1": -0.67, "Br2": -0.73}, "mean_basin_volumes_Å3": {"N": 14.7, "H": 5.2, "Zn": 13.1, "C": 10.1, "S": 28.9, "Br": 38.0}}, "ground_state": {"method": "r²SCAN+rVV10", "program": "our DFT code", "energy_above_hull_meV_per_atom": 180, "magnetic_order": "none"}, "run_times": {"this_property": ["Our DFT code, r²SCAN+rVV10 single point with Bader charges (48 atoms, 81 k-points): 30 s on 16 vCPUs (Intel Xeon)."]}}